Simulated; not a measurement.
{"formula": "SrCa5O6", "space_group": "C2/m", "property": "point defect", "of": {"defect": "F on O's site", "site": ["O", "8j", 0.2433, 0.3281, 0.7462]}, "method": {"name": "r²SCAN supercell at one k-point, searched from several starting structures in PBEsol, corrected for its size, and set against HSE06's band edges", "program": "VASP 6.6.1, with our DFT code for the band edges and the permittivity, and pydefect 0.10.1 for the correction", "known_error": "Twenty donors' levels were 0.15 eV from measured ones on average, but the seven deeper than 0.1 eV were 0.4 off and the worst 1.4; formation energies were 0.5 eV off for Schottky and Frenkel pairs, nearly all in halides, and a like calculation of neutral oxygen vacancies was 0.8 eV off."}, "notes": ["Charges from +1 to −1 were calculated, in a supercell of 60 atoms whose images lie 9.7 Å apart. There, at one mean-value k-point, away from Γ, VASP relaxed eleven defect structures with PBEsol, and then, with r²SCAN, the best at each charge that the defect held. A relaxation stops, often at its first step in the second functional, once it is predicted to gain under 4 meV more in the first or 8 meV in the second, and that gain is counted. One that runs out of steps may have up to 50 meV left. The size correction (after Kumagai and Oba) uses a static permittivity of 15.3 to 15.6 by axis. Of two sites it is on the one that is lowest at a charge of +1, by 0.00 eV in PBEsol. Its other charges were started only there, and on another site its levels may differ.", "The remaining notes are on the crystal's structure and ground state.", "The gap in r²SCAN is typically 20 to 30% too narrow, by our tests."], "caution": "Some of these results are doubtful; see the notes after them.", "structure": {"cell": {"a": 5.954, "b": 10.314, "c": 5.949, "beta": 109.48}, "sites": [["Sr", "2a", 0, 0, 0], ["Ca", "2d", 0, 0.5, 0.5], ["Ca", "4g", 0, 0.3334, 0], ["Ca", "4h", 0, 0.1683, 0.5], ["O", "4i", 0.2582, 0, 0.7435], ["O", "8j", 0.2433, 0.3281, 0.7462]], "relaxed_in": "r²SCAN", "starting_structure": "a calculated one from the Alexandria database"}, "values": {"host_band_gap_eV": 5.19, "stable_charges": [1, 0], "transition_levels": [{"charges": "+1/0", "above_valence_band_eV": 5.16, "below_conduction_band_eV": 0.03, "kind": "shallow donor"}], "formation_energy_with_fermi_level_at_valence_band_top_eV": {"+1": -3.39, "0": 1.77}, "formation_energy_with_fermi_level_in_mid_gap_eV": -0.79, "growth_for_these_energies": {"favours_the_defect": "most", "chemical_potentials_from_elements_at_0_K_eV": {"F": -6.36, "O": -5.95}, "in_equilibrium_with": ["the phases into which the crystal would decompose, in its place", "elemental Sr", "solid SrO from the Materials Project", "solid SrF₂ from the Materials Project"]}}, "ground_state": {"method": "r²SCAN", "program": "our DFT code", "energy_above_hull_meV_per_atom": 19, "magnetic_order": "none"}, "notes_on_the_results": {"notes": ["Aligned by the mean electrostatic potential, HSE06's valence-band top lies 0.73 eV below r²SCAN's, and its conduction-band bottom 0.38 eV above r²SCAN's, whose gap is 4.09 eV with the supercell's settings. Unless it is said below, a deep level stays put while those edges move, so its depth changes by that edge's shift.", "The level (+1/0) is shallow: no deeper state of its electron was found by a search that began in PBEsol, and a hydrogen-like model with a calculated band mass of 0.56 free-electron masses binds it by roughly 0.032 eV.", "At a charge of +1, it has 5 Ca at 2.43 to 2.54 Å and 1 Sr at 2.55 Å, where O had 5 Ca at 2.35 to 2.44 Å and 1 Sr at 2.49 Å.", "These energies put the crystal 19 meV per atom above its competing phases of other formulas, which is within the functional's error, so it is taken as level with them, which narrows the chemical potentials' range or fixes them.", "At a charge of −1 the extra electrons spread widely from each of the search's usual starting structures that settled in PBEsol, whose conduction band lies too low. So four distorted starting structures were relaxed again at a k-point where that band lies 0.58 eV higher. None gave a settled structure with those electrons localised in the gap. A DX centre isn't ruled out.", "F₂ and O₂ are taken as no richer than at 1000 K and 1 bar, and all else is at 0 K. With the Fermi level less than 3.39 eV above the valence-band top its energy is below zero, so it would form until it had pushed the Fermi level back.", "Only the nearest neighbours are listed, so longer bonds may be left out. HSE06 often makes so wide a gap too narrow, by a few tenths of an eV or, in the widest, by over 2 eV, so levels may lie further from one edge or both than is given, and one just inside the true gap may be missed. The edges' error also passes into the formation energies of charged states, and of those with a shallow or localised carrier."]}, "run_times": {"this_property": ["Our DFT code, r²SCAN single point (12 atoms, 60 k-points): 9 s on 4 vCPUs (AMD EPYC).", "Our DFT code, HSE06 single point with band energies (12 atoms, 36 k-points, bands at 1 k-point): 34 s on 16 vCPUs (AMD EPYC).", "Our DFT code, r²SCAN single point with band energies (12 atoms, 5×5×5 k-mesh, bands at 4 k-points): 13 s on 4 vCPUs (AMD EPYC).", "Our DFT code, r²SCAN DFPT Γ-point phonons, permittivity and Born charges with their ground state (12 atoms, 60 k-points, further k-points of its own for the field's response): 26 s on 16 vCPUs (AMD EPYC).", "pydefect, finite-size charge corrections, 10 runs: 3 to 4 s each on 4 vCPUs (AMD EPYC), summing to 32 s.", "Its runs, timed or not, include those on the perfect crystal, and any on an element, but not those behind its hull of competing phases."]}}